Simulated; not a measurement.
{"formula": "Ag7Te2S2", "space_group": "C2/m", "property": "orbital make-up of the electronic states", "method": {"name": "r²SCAN, with Löwdin's projections of the states", "program": "our DFT code", "known_error": "In our tests on 61 crystals, our DFT code and VASP agreed within 0.05 eV on a centre and 1 point on a share nine times in ten, but another choice of orbitals often changes a share by 10 to 60% of itself, and typically moves a centre by 0.1 eV, or by 0.3 for an early metal's d and 0.7 for a metal's p."}, "notes": ["Our DFT code projects the states on free atoms' orbitals, made orthogonal by Löwdin's method, and our own script averages over energy, so counts and shares are approximate.", "A shell's centre is the mean energy of the middle 80% of its filled states, over all its element's atoms, and its marks are the means around their 10% and 90% points. Its count includes its share of the bonds, so a formally empty shell has one too.", "Energies are from the Fermi level, and states are counted down to −12 eV, or −17 for Te 5s, Te 5p and S 3p. A shell may have gaps between its marks, so its centre is a mean and needn't be a level. Weight in a distant band can pull a mark far out, and the centre too.", "Densities of states are of both spins, and are converged to about 5%, except beside narrow peaks and in dips. Those at the Fermi level are averaged over about 0.1 eV, so beside a steep edge they take in its tail.", "The rest of the states lies in shells that aren't named, such as most elements' outer s, or in no orbital, as between the atoms. Most metals' empty p shells aren't projected on, so their neighbours' counts and shares take in part of that weight.", "These states are calculated without spin–orbit coupling, which would split Te 5p."], "values": {"filled_shells": {"Ag 4d": {"electrons_per_atom": 9.8, "centre_eV": -4.08, "lower_mark_eV": -5.3, "upper_mark_eV": -2.7}, "Te 5s": {"electrons_per_atom": 1.9, "centre_eV": -11.43, "lower_mark_eV": -11.7, "upper_mark_eV": -7.2}, "Te 5p": {"electrons_per_atom": 4.7, "centre_eV": -2.82, "lower_mark_eV": -5.4, "upper_mark_eV": -0.5}, "S 3p": {"electrons_per_atom": 4.9, "centre_eV": -3.15, "lower_mark_eV": -5.7, "upper_mark_eV": -0.6}}, "states_at_the_fermi_level_per_eV_per_atom": 0.41, "mean_states_per_eV_per_atom_in_ranges_from_the_fermi_level": {"−1.5 to 0 eV": 0.56, "−0.3 to 0 eV": 0.58, "0 to 0.3 eV": 0.23, "0 to 1.5 eV": 0.1}, "shares_at_the_fermi_level_percent": {"S 3p": 34, "Te 5p": 32, "Ag 4d": 24, "the rest": 9}, "states_at_the_fermi_level_per_eV_per_atom_of_its_element": {"Ag 4d": 0.15, "Te 5s": 0.006, "Te 5p": 0.74, "S 3p": 0.78}}, "structure": {"cell": {"a": 9.743, "b": 13.404, "c": 4.163, "beta": 111.05}, "sites": [["Ag", "2a", 0, 0, 0], ["Ag", "4i", 0.3964, 0, 0.1885], ["Ag", "8j", 0.2417, 0.3218, 0.2418], ["Te", "4h", 0, 0.3058, 0.5], ["S", "4i", 0.17, 0, 0.6737]], "relaxed_in": "r²SCAN", "starting_structure": "a calculated one from the Alexandria database"}, "ground_state": {"method": "r²SCAN", "program": "our DFT code", "energy_above_hull_meV_per_atom": 95, "magnetic_order": "none"}, "notes_on_the_results": {"notes": ["Within 1.5 eV of the Fermi level the density of states, per eV and atom and averaged over about 0.1 eV, is highest (0.80) at −1.15 eV. Within 1.5 eV of the Fermi level it is lowest (0.009) at +0.65 eV."]}, "run_times": {"this_property": ["Our DFT code, r²SCAN single point with density of states (11 atoms, 225 k-points, 1,377-point k-mesh for the density of states): 94 s on 16 vCPUs (Intel Xeon)."]}}